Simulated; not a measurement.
{"formula": "CaSe2", "space_group": "I4/mcm", "property": "Bader charges", "method": {"name": "r²SCAN, with Bader's analysis of the density", "program": "our DFT code", "known_error": "In our tests on over 100 crystals, our DFT code's and VASP's mean charges of an element differed by 0.01 e in the median, and by about 0.3 e at most, in perchlorates, where our DFT code's match a calculation with all the electrons."}, "notes": ["A Bader charge is not an oxidation state: in a salt it's usually smaller, and in an alloy it also counts how the atoms share the space.", "Our own script averages the atoms' charges, and gives any maximum of the density on a bond between two like atoms of a non-metal or metalloid to those atoms."], "structure": {"cell": {"a": 6.264, "c": 7.517}, "sites": [["Ca", "4a", 0, 0, 0.25], ["Se", "8h", 0.1355, 0.6355, 0]], "relaxed_in": "r²SCAN", "starting_structure": "a calculated one from the Alexandria database"}, "values": {"mean_charges_e": {"Ca": 1.5, "Se": -0.75}, "mean_basin_volumes_Å3": {"Ca": 13.8, "Se": 29.9}}, "ground_state": {"method": "r²SCAN", "program": "our DFT code", "energy_above_hull_meV_per_atom": 59, "magnetic_order": "none"}, "notes_on_the_results": {"notes": ["The remaining notes are on the crystal's structure and ground state.", "At its size, the gap in r²SCAN is typically 20 to 40% too narrow, by our tests, and can be under half the real one."]}, "run_times": {"this_property": ["Our DFT code, r²SCAN single point with Bader charges (6 atoms, 7×7×7 k-mesh): 10 s on 4 vCPUs (AMD EPYC)."]}}